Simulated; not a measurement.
{"property": "capture of carriers at a defect's level", "host": "diamond", "formula": "C", "space_group": "Fd-3m", "defect": "a vacancy of C", "symbol": "v_C", "level": "(+1/0)", "series": ["Capture at the levels of v_C in diamond", "Capture at the (+1/0) level of v_C in diamond, alone and with a neighbouring defect", "Capture at the (+1/0) level of defects on a site of C in diamond", "Capture at the (+1/0) level of a vacancy on a group-IV site, in several hosts"], "method": "Every value is calculated by DFT, and not measured, in our plane-wave PAW DFT code. Each is under its method's name: the screened hybrid HSE06; DD-r²SCAN, which is r²SCAN with a share of 1/ε∞ = 0.173 of unscreened exact exchange; the middle-range hybrid HISS; or plain r²SCAN, whose gap is too narrow. The cell has 216 sites, on r²SCAN's lattice, with a shifted 2×2×2 k-mesh and smooth cutoffs centred on 390 eV (HSE06, DD-r²SCAN, HISS and r²SCAN). Each charge's start came from a search of many sites, shapes and spins in r²SCAN and HSE06, on an earlier build. HSE06 relaxed those starts. To find two states that a downhill path joins, one charge's structure is then given the other charge and relaxed. Each method relaxed both states at those spins, and followed each along the line through the minima, with closed shells kept unpolarised. Lower electronic states were searched for at both minima's structures, and not at the other points. The points take a looser SCF tolerance than the default, which moved a test's energy by under 0.2 meV. Where the carrier leaves its orbital on the defect, the difference of the two curves is extended as a straight line. Levels have Kumagai and Oba's correction (Phys. Rev. B 89, 195205), and count from that method's own band edges. Cross-sections follow Alkauskas, Yan and Van de Walle (Phys. Rev. B 90, 075202), on each method's anharmonic curves. All take HSE06's electron–phonon coupling with the bands within 26 meV of the edge, uncorrected for the cell's charge, and a point charge's Sommerfeld factor at HSE06's harmonic mean mass. That analysis is by our own code. There is no spin–orbit coupling, dispersion term, vibrational entropy or narrowing of the gap by vibrations.", "lab_check": {"result": "This kind missed most of the marks that were set before it was compared with measurements. Only its levels passed. The figures are HSE06's, mostly for Si, Ge and GaN, and no gate oxide or silicon nitride was checked.", "levels": "Passed in HSE06 and DD-r²SCAN, and missed in the other two. 55 of 57 were found, and missed by 0.13 eV on average (10% of the gap), and by up to 0.67. DD-r²SCAN's missed by 0.13, HISS's by 0.18 and r²SCAN's by 0.28. Differences within a host missed by 0.14 eV, which is 90% of their mean size, though those over 0.2 eV had the right sign in 93% of pairs. The only three in oxides (Ga₂O₃ and ZnO) were all about 0.4 eV too shallow (34 to 71% of their depth). HSE06's gaps of GaN and AlN are 8% too narrow, and the other hybrids' 5 to 16% too wide. Oxides' gaps may be further off.", "relaxation_energies": "Missed. 20 were too large by 0.17 eV on average (53% of the measured mean), as an offset and not a factor, and the other hybrids' were larger still. In GaN about 0.07 eV of that comes from how the measured ones are defined. Changes within a host were good to 28%, and those over 0.1 eV had the right sign in 96% of pairs. Ten phonon energies were 37% too low, largely as they leave out the ions beyond the cell.", "light": "Missed. All 16 energies were too low, by 0.45 eV on average (17%; DD-r²SCAN's missed by 12% and HISS's by 11%) and by up to 1.3 in ZnO, though changes over 0.2 eV within a host all had the right sign. Ten widths in GaN were within 11% on average, but their order was unreliable.", "cross_sections": "Missed badly. 30 of 44 got a value. The 16 that release under three times their relaxation energy were off by a median factor of 10, and by up to 10⁵. The other 14 were off by a median factor of about 6,000, and by up to 10¹⁰ or more, nearly all too low, as were all 7 at attractive centres.", "barriers": "Missed. The cross-sections' own had a value for only 11, which missed by 0.02 eV on average, or as much as their size. Of the 16 classical barriers on the curves, 8 were under 0.1 eV, and the rest were 0.12 to 2.3 eV. So a high barrier or a small cross-section here doesn't show that the real capture is slow."}, "known_error": "A random sample, of 69 levels of 25 defects, was repeated in HSE06 in a cell about twice as large, at one k-point. In gaps over 2 eV the levels moved by 0.3% of the gap on average, the relaxation energies by 1.5% of their mean and the barriers by 5% of theirs. In narrower gaps those were 1.3%, 7% and 27%, the last mostly in a few cases. Cross-sections typically moved under twofold, but at worst by over 10⁵ (in Ge). By the later, fuller set of those repeats, about one in nine distances between the minima, and one in seven Huang–Rhys factors, moved by 10% or more. Searching 26 crossings in all coordinates changed their barriers by about 20% of their mean, and lowered 5 by over 0.1 eV. In a small cell, VASP's HSE06 repeated 172 sums of the two relaxation energies to 0.3% of their mean in the wider gaps, and to 0.5% in the narrower. In one more it ended in another electronic state, and was 55% higher. A barrier that rests on an extended curve is rough. Searching 61 defects again, with three times the random moves, found a lower state at 7 of their 183 stable charges (4%).", "definitions": "Q is the mass-weighted distance along the straight line from the higher charge's minimum (x = 0) to the lower's (x = 1). A charge's relaxation energy is its energy at the other's structure above its own minimum. Its phonon energy is from the cell's curvature along Q about that minimum, and its Huang–Rhys factor counts the phonons in its relaxation. A barrier on the curves is the least classical energy at which the two states meet, with the carrier at its band's edge. Tunnelling or a crossing off the line can make a real activation energy far lower, and a repulsive centre's field adds to it. Marcus's is (released − λ)²/4λ, for the mean relaxation energy λ, where the two are within twofold. A capture is inverted if it releases more than the final charge's relaxation energy. Light's energies are vertical ones, between the level and that band's edge. They're given where they lie in the gap and both charges keep the carrier on the defect, and don't show that it glows. A width is at half height, for a Gaussian. It takes one vibration along the line for all those in the cell, and so is narrower than they would give wherever soft and stiff ones both take part. A cross-section is for direct capture by many phonons alone, into one final structure, and is the coefficient over √(3kT/m), with the density-of-states mass. It leaves out capture through excited or hydrogen-like states, other vibrations, Auger capture and light, so a real one can be far larger. The carrier is taken to be in its band, though many oxides trap holes by themselves. A host's atom between the sites, with an empty site beside it, has sometimes just swung aside by about 1 Å, with its bonds whole. A small v is a vacancy.", "notes_with_values_in_HSE06_unless_they_name_another_method": ["Some of these results are doubtful; see the notes after them."], "band_gap_eV": {"HSE06": 5.29, "DD-r²SCAN": 5.59, "HISS": 6.02, "r²SCAN": 4.36}, "level_above_valence_band_eV": {"HSE06": 0.77, "DD-r²SCAN": 0.68, "HISS": 0.72, "r²SCAN": 0.38}, "distance_between_the_minima_u½Å": {"HSE06": 0.31, "DD-r²SCAN": 0.3, "HISS": 0.29, "r²SCAN": 0.31}, "longest_move_of_an_atom_Å": {"HSE06": 0.03, "DD-r²SCAN": 0.03, "HISS": 0.03, "r²SCAN": 0.03}, "states": [{"charge": 1, "net_spin_μB": 1, "structure_in_HSE06": "A 4-fold site of C is empty.", "relaxation_energy_eV": {"HSE06": 0.11, "DD-r²SCAN": 0.11, "HISS": 0.12, "r²SCAN": 0.1}, "phonon_energy_meV": {"HSE06": 97, "DD-r²SCAN": 101, "HISS": 105, "r²SCAN": 94}, "Huang_Rhys_factor": {"HSE06": 1.1, "DD-r²SCAN": 1.1, "HISS": 1.1, "r²SCAN": 1.1}}, {"charge": 0, "net_spin_μB": 0, "structure_in_HSE06": "A 4-fold site of C is empty.", "relaxation_energy_eV": {"HSE06": 0.11, "DD-r²SCAN": 0.11, "HISS": 0.11, "r²SCAN": 0.1}, "phonon_energy_meV": {"HSE06": 97, "DD-r²SCAN": 102, "HISS": 107, "r²SCAN": 95}, "Huang_Rhys_factor": {"HSE06": 1.1, "DD-r²SCAN": 1.1, "HISS": 1.1, "r²SCAN": 1.0}}], "electron_capture": {"reaction": "v_C(+1) + e⁻ → v_C(0)", "centre": "attractive", "energy_released_eV": {"HSE06": 4.53, "DD-r²SCAN": 4.91, "HISS": 5.3, "r²SCAN": 3.97}, "barrier_on_the_curves_eV": {"HSE06": "over 2.5", "DD-r²SCAN": "over 2.5", "HISS": "over 2.5", "r²SCAN": "over 2.5"}, "Marcus's_barrier_eV": {"HSE06": "over 2.5", "DD-r²SCAN": "over 2.5", "HISS": "over 2.5", "r²SCAN": "over 2.5"}, "emitted_light_eV": {"HSE06": 4.42, "DD-r²SCAN": 4.8, "HISS": 5.19, "r²SCAN": 3.87}, "its_width_at_0_K_eV": {"HSE06": 0.24, "DD-r²SCAN": 0.25, "HISS": 0.26, "r²SCAN": 0.23}, "absorbed_light_that_frees_the_carrier_eV": {"HSE06": 4.63, "DD-r²SCAN": 5.02, "HISS": 5.42, "r²SCAN": 4.07}, "doubts_on_the_cross_section": "In HSE06 the capture releases over three times its relaxation energy, where one vibration gives far too little, and other routes usually take over. An attractive centre often captures much faster through its hydrogen-like states.", "direct_multiphonon_cross_section_at_300_K_cm²": {"HSE06": "under 1e-24", "DD-r²SCAN": "under 1e-24", "HISS": "under 1e-24", "r²SCAN": "under 1e-24"}, "in_HSE06": {"coupling_eV_per_u½Å": 0.024, "coupling_taken_at": "v_C(0)", "Sommerfeld_factor_at_300_K": 17.0}}, "hole_capture": {"reaction": "v_C(0) + h⁺ → v_C(+1)", "centre": "neutral", "energy_released_eV": {"HSE06": 0.77, "DD-r²SCAN": 0.68, "HISS": 0.72, "r²SCAN": 0.38}, "Marcus's_barrier_eV": {"HSE06": 1.03, "DD-r²SCAN": 0.74, "HISS": 0.79, "r²SCAN": 0.2}, "emitted_light_eV": {"HSE06": 0.66, "DD-r²SCAN": 0.57, "HISS": 0.6, "r²SCAN": 0.28}, "its_width_at_0_K_eV": {"HSE06": 0.24, "DD-r²SCAN": 0.25, "HISS": 0.26}, "absorbed_light_that_frees_the_carrier_eV": {"HSE06": 0.87, "DD-r²SCAN": 0.79, "HISS": 0.83, "r²SCAN": 0.48}, "doubts_on_the_cross_section": "In HSE06 the capture releases over three times its relaxation energy, where one vibration gives far too little, and other routes usually take over.", "direct_multiphonon_cross_section_at_300_K_cm²": {"HSE06": 1.1e-18, "DD-r²SCAN": 6.1e-18, "HISS": 4.9e-18, "r²SCAN": 1.8e-16}, "its_range_among_the_hybrids_in_decades": 0.7, "in_HSE06": {"coupling_eV_per_u½Å": 0.045, "coupling_taken_at": "v_C(+1)", "Sommerfeld_factor_at_300_K": 1.0, "coefficient_at_300_K_cm³_per_s": 1.7e-11, "cross_section_cm²": {"150 K": 1.4e-18, "450 K": 1.3e-18}, "its_activation_energy_near_300_K_eV": 0.0}}, "agreement_between_methods": {"the_level_lies": {"in the gap's lower half": "HSE06, DD-r²SCAN, HISS and r²SCAN"}, "the_lower_barrier_on_the_curves_is": {"the hole's": "HSE06, DD-r²SCAN, HISS and r²SCAN"}, "the_electron's_capture_is": {"inverted": "HSE06, DD-r²SCAN, HISS and r²SCAN"}, "the_hole's_capture_is": {"inverted": "HSE06, DD-r²SCAN, HISS and r²SCAN"}, "range_of_λ_among_the_hybrids_as_percent_of_its_mean": 8}, "atoms_in_HSE06": {"orbital_that_takes_the_carrier": "By Löwdin's projections at x = 0.5 and one k-point, which can make like atoms differ, it has 34% on C1 (mostly p) and 32% on C2 (mostly p), and 5% on the half of the atoms that is furthest from the defect.", "bonds_and_near_distances_that_change_most_Å_from_+1_to_0": ["C5–C11 1.579 → 1.550", "C6–C12 1.579 → 1.550", "C3–C4 2.779 → 2.751", "C2–C4 2.735 → 2.707", "C1–C4 2.735 → 2.707", "C8–C14 1.577 → 1.559", "C7–C13 1.577 → 1.559", "C10–C16 1.577 → 1.559", "C9–C15 1.577 → 1.559"], "shortest_distances_between_a_vacancy's_neighbours_Å": ["C–C 2.73 → 2.71 (2.52 in the perfect crystal)", "C–C 2.73 → 2.71 (2.52 in the perfect crystal)", "C–C 2.73 → 2.71 (2.52 in the perfect crystal)", "C–C 2.73 → 2.71 (2.52 in the perfect crystal)", "C–C 2.73 → 2.75 (2.52 in the perfect crystal)", "C–C 2.78 → 2.75 (2.52 in the perfect crystal)"], "columns": "atom | place at x = 0, in Å from the defect's middle | move to x = 1, in Å | moments at x = 0 and 1, in μB", "nearest_atoms": ["C1 | -0.97 0.97 -0.97 | -0.01 -0.03 -0.01 | -0.09 -0.45", "C2 | 0.97 0.97 0.97 | 0.01 -0.03 0.01 | -0.09 -0.45", "C3 | -0.98 -0.95 0.98 | 0.01 0.01 -0.01 | 0.40 0.45", "C4 | 0.98 -0.95 -0.98 | -0.01 0.01 0.01 | 0.40 0.45", "C5 | 1.76 -0.01 1.76 | 0.02 0.01 0.02 | 0.00 -0.03", "C6 | -1.76 -0.01 -1.76 | -0.02 0.01 -0.02 | 0.00 -0.03", "C7 | 1.77 1.76 -0.01 | 0.01 0.00 0.01 | -0.01 -0.03", "C8 | 0.01 1.76 -1.77 | -0.01 0.00 -0.01 | -0.01 -0.03", "C9 | -0.01 1.76 1.77 | 0.01 0.00 0.01 | -0.01 -0.03", "C10 | -1.77 1.76 0.01 | -0.01 0.00 -0.01 | -0.01 -0.03", "C11 | 2.67 0.90 2.67 | 0.01 -0.01 0.01 | -0.01 -0.03", "C12 | -2.67 0.90 -2.67 | -0.01 -0.01 -0.01 | -0.01 -0.03", "C13 | 2.68 2.68 0.90 | 0.00 0.00 -0.01 | -0.01 -0.03", "C14 | -0.90 2.68 -2.68 | 0.01 0.00 0.00 | -0.01 -0.03", "C15 | 0.90 2.68 2.68 | -0.01 0.00 0.00 | -0.01 -0.03", "C16 | -2.68 2.68 -0.90 | 0.00 0.00 0.01 | -0.01 -0.03"]}, "curves_in_HSE06": {"columns": "x | Q in u½Å | the cell's energy in eV above its own minimum, of v_C(+1) | of v_C(0). Brackets mark a point that the curve leaves out, as one charge's electrons are changing their state there or before it, and a dash one that wasn't obtained.", "points": ["-5.09 | -1.56 | 2.591 | 3.639", "-3.70 | -1.14 | 1.393 | 2.211", "-2.40 | -0.74 | 0.594 | 1.177", "-1.14 | -0.35 | 0.137 | 0.477", "0.00 | 0.00 | 0.000 | 0.106", "0.25 | 0.08 | 0.007 | 0.060", "0.50 | 0.15 | 0.027 | 0.027", "0.75 | 0.23 | 0.060 | 0.007", "1.00 | 0.31 | 0.108 | 0.000", "2.15 | 0.66 | 0.502 | 0.143", "3.34 | 1.02 | 1.233 | 0.607", "4.53 | 1.39 | 2.300 | 1.408", "5.75 | 1.77 | (2.817) | 2.609"]}, "host_crystal": {"primitive_cell_Å": ["0.0000 1.7799 -1.7799", "-1.7799 -1.7799 0.0000", "0.0000 1.7799 1.7799"], "supercell_matrix": [[-3, 0, 3], [-3, 0, -3], [-3, -6, -3]], "nearest_image_Å": 10.7, "means_over_directions_in_r²SCAN": {"optical_permittivity": 5.78, "static_permittivity": 5.78}, "masses_of_one_band_and_valley_in_HSE06": {"electron": {"density_of_states": 0.48, "harmonic_mean": 0.37}, "hole": {"density_of_states": 0.61, "harmonic_mean": 0.33}}}, "notes_on_the_results": {"notes_with_values_in_HSE06_unless_they_name_another_method": ["In the search for starts v_C(0) had another spin within 0.1 eV, so its spin is undecided.", "v_C(0) has opposed moments, and may be a broken-symmetry stand-in for its true spin state."]}, "run_times": ["HSE06 relaxation and search for lower electronic states in our DFT code, 3 runs (215 atoms): 27 to 50 s each on one H200.", "HSE06 in our DFT code: both charges' relaxations, the points of both curves, and the searches for lower electronic states (215 atoms): 208 s on one H200.", "HSE06 relaxation of the perfect supercell, and band edges in the primitive cell, in our DFT code (216 atoms): 9 s on one H200.", "HSE06 electron–phonon couplings with the band edges in our DFT code (215 atoms): 113 s on one H200.", "DD-r²SCAN in our DFT code: both charges' relaxations, the points of both curves, and the searches for lower electronic states (215 atoms): 255 s on one H200.", "DD-r²SCAN relaxation of the perfect supercell, and band edges in the primitive cell, in our DFT code (216 atoms): 15 s on one H200.", "HISS in our DFT code: both charges' relaxations, the points of both curves, and the searches for lower electronic states (215 atoms): 267 s on one H200.", "HISS relaxation of the perfect supercell, and band edges in the primitive cell, in our DFT code (216 atoms): 27 s on one H200.", "r²SCAN in our DFT code: both charges' relaxations, the points of both curves, and the searches for lower electronic states (215 atoms): 1,131 s on 32 vCPUs (AMD EPYC).", "r²SCAN relaxation of the perfect supercell, and band edges in the primitive cell, in our DFT code (216 atoms): 27 s on 32 vCPUs (Intel Xeon)."]}